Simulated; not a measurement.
{"series": "Binding of F⁻, to give Pb(II) with n × fluoride, at a net charge of +2 − n", "what_changes": "the number of ligands, n", "about": "These values are gathered from the members' own records, and the series may have further members that aren't given here. A pair of members is compared in the methods that have both. The methods disagree on it if two put it in opposite orders, each by more than any stated margin, and it's otherwise too close to tell if one is within that margin. Signs are counted likewise. A percentage is null where the mean size is within the margin. Agreement between methods doesn't show that they're right.", "quantities": [{"quantity": "log₁₀ K of binding, with 12 outer waters", "methods_and_checks": ["Single points in def2-TZVPD and SMD water, with any CCSD(T) in a local approximation (DLPNO) and near its basis limit, on B3LYP-D4's structures and vibrations of the lowest forms that a learned potential proposed, at 25 °C. Any CCSD(T) has ωB97M-V's outer waters. All methods share their arrangements, which scatter by about 6 kJ/mol a solute, so small differences between members may be chance. Against 553 binding constants that were measured, or follow from measured constants, ωB97M-V's values with 12 outer waters were 2.5 powers of ten off on average (50% of their mean size), with a mean error of +1.8. The other methods' average misses were: PBE0-D3(BJ) 3.3, r²SCAN-D4 2.9, CCSD(T) 2.5 (on 131). Between like-charged cases that differ only in the ion or the ligand, the 2741 changes were off by 67% of their measured mean size, and 92% of the 1754 of a power of ten or more had the right sign. Within one oxidation state, the 2708 changes were off by 67% of their measured mean size, and 92% of the 1736 of a power of ten or more had the right sign. The check of ωB97M-V, whose marks were 2 powers of ten, 50% and 85%, was missed."], "members": [{"member": "n = 1", "note": "[Pb(H₂O)₆]²⁺ + F⁻ ⇌ [PbF(H₂O)₃]⁺ + 3 H₂O.", "ωB97M-V": 1.5, "PBE0-D3(BJ)": 1.9, "r²SCAN-D4": 1.6}, {"member": "n = 2", "note": "[PbF(H₂O)₃]⁺ + F⁻ ⇌ [PbF₂(H₂O)] + 2 H₂O.", "ωB97M-V": 0.2, "PBE0-D3(BJ)": 0.5, "r²SCAN-D4": 0.2, "CCSD(T)": 1.7}, {"member": "n = 3", "note": "[PbF₂(H₂O)] + F⁻ ⇌ [PbF₃]⁻ + H₂O.", "ωB97M-V": 1.2, "PBE0-D3(BJ)": 0.4, "r²SCAN-D4": 0.5, "CCSD(T)": 1.8}, {"member": "n = 4", "note": "[PbF₃]⁻ + F⁻ + H₂O ⇌ [PbF₄(H₂O)]²⁻.", "ωB97M-V": -1.8, "PBE0-D3(BJ)": -3.1, "r²SCAN-D4": -1.2}], "agreement": {"margin": 0.5, "all methods": {"on_each_member's_sign": {"agree": 2, "disagree": 0, "too_close_to_tell": 2}, "on_each_pair's_order": {"agree": 4, "disagree": 0, "too_close_to_tell": 2}}, "PBE0-D3(BJ) against ωB97M-V": {"on_each_member's_sign": {"agree": 2, "disagree": 0, "too_close_to_tell": 2}, "on_each_pair's_order": {"agree": 4, "disagree": 0, "too_close_to_tell": 2}, "mean_difference": -0.35, "mean_absolute_difference_as_percent_of_the_mean_size": 59.6, "mean_absolute_difference_in_changes_between_members_as_percent_of_their_mean_size": 56.9}, "r²SCAN-D4 against ωB97M-V": {"on_each_member's_sign": {"agree": 2, "disagree": 0, "too_close_to_tell": 2}, "on_each_pair's_order": {"agree": 4, "disagree": 0, "too_close_to_tell": 2}, "mean_difference": 0.0, "mean_absolute_difference_as_percent_of_the_mean_size": 29.8, "mean_absolute_difference_in_changes_between_members_as_percent_of_their_mean_size": 36.7}, "CCSD(T) against ωB97M-V": {"on_each_member's_sign": {"agree": 1, "disagree": 0, "too_close_to_tell": 1}, "on_each_pair's_order": {"agree": 0, "disagree": 0, "too_close_to_tell": 1}, "mean_difference": 1.05, "mean_absolute_difference_as_percent_of_the_mean_size": 150.0, "mean_absolute_difference_in_changes_between_members_as_percent_of_their_mean_size": 90.0}}}, {"quantity": "log₁₀ K of binding, with no outer waters", "methods_and_checks": ["Single points in def2-TZVPD and SMD water, with any CCSD(T) in a local approximation (DLPNO) and near its basis limit, on B3LYP-D4's structures and vibrations of the lowest forms that a learned potential proposed, at 25 °C. Each species' form was chosen by ωB97M-V, allowing for outer waters, and so needn't be its lowest without them, or in another method. Against 553 binding constants that were measured, or follow from measured constants, ωB97M-V's values with no outer waters were 9.3 powers of ten off on average (185% of their mean size), with a mean error of +9.3. The other methods' average misses were: PBE0-D3(BJ) 10.0, r²SCAN-D4 10.1, LC-ωPBE-D3(BJ) 10.4, CCSD(T) 9.1 (on 188). Between like-charged cases that differ only in the ion or the ligand, the 2741 changes were off by 121% of their measured mean size, and 93% of the 1754 of a power of ten or more had the right sign. Within one oxidation state, the 2708 changes were off by 120% of their measured mean size, and 93% of the 1736 of a power of ten or more had the right sign. The check of ωB97M-V, whose marks were 2 powers of ten, 50% and 85%, was missed."], "members": [{"member": "n = 1", "note": "[Pb(H₂O)₆]²⁺ + F⁻ ⇌ [PbF(H₂O)₃]⁺ + 3 H₂O.", "ωB97M-V": 17.5, "PBE0-D3(BJ)": 17.7, "r²SCAN-D4": 18.1, "LC-ωPBE-D3(BJ)": 18.0, "CCSD(T)": 19.9}, {"member": "n = 2", "note": "[PbF(H₂O)₃]⁺ + F⁻ ⇌ [PbF₂(H₂O)] + 2 H₂O.", "ωB97M-V": 14.5, "PBE0-D3(BJ)": 14.7, "r²SCAN-D4": 15.3, "LC-ωPBE-D3(BJ)": 14.6, "CCSD(T)": 16.0}, {"member": "n = 3", "note": "[PbF₂(H₂O)] + F⁻ ⇌ [PbF₃]⁻ + H₂O.", "ωB97M-V": 11.8, "PBE0-D3(BJ)": 11.8, "r²SCAN-D4": 13.0, "LC-ωPBE-D3(BJ)": 11.4, "CCSD(T)": 12.4}, {"member": "n = 4", "note": "[PbF₃]⁻ + F⁻ ⇌ [PbF₄]²⁻.", "ωB97M-V": 1.0, "PBE0-D3(BJ)": 0.5, "r²SCAN-D4": 1.9, "LC-ωPBE-D3(BJ)": -0.1, "CCSD(T)": 0.8}], "agreement": {"margin": 0.5, "all methods": {"on_each_member's_sign": {"agree": 3, "disagree": 0, "too_close_to_tell": 1}, "on_each_pair's_order": {"agree": 6, "disagree": 0}}, "PBE0-D3(BJ) against ωB97M-V": {"on_each_member's_sign": {"agree": 3, "disagree": 0, "too_close_to_tell": 1}, "on_each_pair's_order": {"agree": 6, "disagree": 0}, "mean_difference": -0.025, "mean_absolute_difference_as_percent_of_the_mean_size": 2.0, "mean_absolute_difference_in_changes_between_members_as_percent_of_their_mean_size": 4.4}, "r²SCAN-D4 against ωB97M-V": {"on_each_member's_sign": {"agree": 4, "disagree": 0}, "on_each_pair's_order": {"agree": 6, "disagree": 0}, "mean_difference": 0.875, "mean_absolute_difference_as_percent_of_the_mean_size": 7.8, "mean_absolute_difference_in_changes_between_members_as_percent_of_their_mean_size": 3.6}, "LC-ωPBE-D3(BJ) against ωB97M-V": {"on_each_member's_sign": {"agree": 3, "disagree": 0, "too_close_to_tell": 1}, "on_each_pair's_order": {"agree": 6, "disagree": 0}, "mean_difference": -0.225, "mean_absolute_difference_as_percent_of_the_mean_size": 4.7, "mean_absolute_difference_in_changes_between_members_as_percent_of_their_mean_size": 10.2}, "CCSD(T) against ωB97M-V": {"on_each_member's_sign": {"agree": 4, "disagree": 0}, "on_each_pair's_order": {"agree": 6, "disagree": 0}, "mean_difference": 1.07, "mean_absolute_difference_as_percent_of_the_mean_size": 10.5, "mean_absolute_difference_in_changes_between_members_as_percent_of_their_mean_size": 16.7}}}, {"quantity": "the product's shortest bond from the centre to that ligand, in Å", "methods_and_checks": ["B3LYP-D4 in C-PCM water, with no outer waters. Each species' form was chosen by ωB97M-V, allowing for outer waters, and so needn't be its lowest without them, or in another method."], "members": [{"member": "n = 1", "note": "In [PbF(H₂O)₃]⁺.", "B3LYP-D4": 2.193}, {"member": "n = 2", "note": "In [PbF₂(H₂O)].", "B3LYP-D4": 2.207}, {"member": "n = 3", "note": "In [PbF₃]⁻.", "B3LYP-D4": 2.234}, {"member": "n = 4", "note": "In [PbF₄]²⁻.", "B3LYP-D4": 2.257}]}]}